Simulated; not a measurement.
{"formula": "SrCoIrAs2", "space_group": "I-4m2", "property": "Mössbauer parameters", "of": {"nucleus": "193Ir"}, "method": {"name": "r²SCAN", "program": "dft", "known_error": "These runs use the DFT code's usual PAW data, as the ground state did."}, "notes": ["The hyperfine field rests on the calculated magnetic order, leaves out its orbital and dipolar parts, which can be as large, and isn't given as a value. It has hardly been tested at this nucleus, and may be several times off.", "Spin–orbit coupling is left out, which can move the gradients at and beside Ir. In our tests it moved some heavy elements' by next to nothing, and Bi's in Bi₂Se₃ by over half.", "The gradients are those of the magnetic state, whose order, uneven filling of the orbitals or slight distortion can give a site a gradient or an asymmetry that the structure's symmetry forbids.", "The remaining notes are on the crystal's structure and ground state.", "r²SCAN puts the magnetic metals Cr, Fe and Co too low in energy beside many of their compounds, so one that has been made can seem unstable, most of all where that element is among its competing phases.", "r²SCAN can give a metal moments that are too large, or that the real one lacks, and can choose the wrong order."], "structure": {"cell": {"a": 4.084, "c": 11.694}, "sites": [["Sr", "2a", 0, 0, 0], ["Co", "2c", 0, 0.5, 0.25], ["Ir", "2d", 0, 0.5, 0.75], ["As", "4e", 0, 0, 0.3584]], "relaxed_in": "r²SCAN", "starting_structure": "a calculated one from the Alexandria database"}, "values": {"sites": {"Ir": {"isomer_shift_mm_per_s": -0.36, "quadrupole_splitting_mm_per_s": 1.29, "Vzz_1e21_V_per_m2": 8.34, "asymmetry": 0.05, "Vzz_axis": "along c", "contact_hyperfine_field_T": null}}}, "ground_state": {"method": "r²SCAN", "program": "dft", "energy_above_hull_meV_per_atom": 50, "magnetic_order": "antiferromagnetic"}, "notes_on_the_results": {"notes": ["The parameters are for atoms at rest. Velocities are for the γ ray of 73 keV. The splitting has the sign of eQVzz, for the ground level's tabulated quadrupole moment Q of +751 mb (Stone, IAEA, INDC(NDS)-0833, 2021).", "At Ir the calculation gives a contact hyperfine field of size 0.2 T.", "By Löwdin's projections in the DFT code, Ir's d orbitals hold 8.14 electrons, and dxy + dx²−y² − (dxz + dyz)/2 − dz² is −0.15, with z along the axis of Vzz. These counts move charge from anions to cations, so they compare only between sites with like neighbours, and to about 0.03 electron. A positive imbalance makes Vzz more positive, but uneven p orbitals, which aren't counted, often outweigh it.", "The isomer shift is against Ir metal, from the density at the nucleus by a straight line that is fitted to the measured shifts of 7 sites. So few sites make the known error itself unsure, and five of them are complex ions, which we calculated in salts of our own choice."]}, "run_times": {"this_property": ["r²SCAN single point with electric field gradients (10 atoms, 2,058 k-points, spin-polarised): 1.8 min on 16 vCPUs (Intel Xeon).", "r²SCAN single point with electric field gradients on a coarser k-mesh as a check (10 atoms, 972 k-points, spin-polarised): 1.9 min on 16 vCPUs (Intel Xeon).", "r²SCAN single point (10 atoms, 560 k-points, spin-polarised): 80 s on 16 vCPUs (AMD EPYC).", "Together these used 80 vCPU-minutes."]}}